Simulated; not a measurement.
{"formula": "Zr2Co12Si7", "space_group": "P-6", "property": "magnetic moments under pressure", "method": {"name": "r²SCAN, from cells of slightly less and more volume with the shape and atoms relaxed, at 0 K", "program": "dft", "known_error": "In our tests of r²SCAN on three strongly magnetic metals, the net moment's fall with pressure was within 12% of the measured one in two of them, but three times too small in YFe₂, and in 29 crystals whose d ln m/d ln V was 1 or more, another meta-GGA found no magnetic order in half, and typically differed by a factor of two in the rest."}, "notes": ["The remaining notes are on the crystal's structure and ground state.", "r²SCAN puts the magnetic metals Cr, Fe and Co too low in energy beside many of their compounds, so one that has been made can seem unstable, most of all where that element is among its competing phases.", "r²SCAN can give a metal moments that are too large, or that the real one lacks, and can choose the wrong order."], "caution": "The crystal's structure or ground state is in some doubt; see the notes after the results.", "values": {"log_moment_slope_with_log_volume": 2.71, "hydrostatic_bulk_modulus_GPa": 205}, "structure": {"cell": {"a": 8.957, "c": 3.605}, "sites": [["Zr", "1a", 0, 0, 0], ["Zr", "1d", "1/3", "2/3", 0.5], ["Co", "3j", 0.1018, 0.39, 0], ["Co", "3j", 0.3864, 0.2066, 0], ["Co", "3k", 0.0482, 0.7656, 0.5], ["Co", "3k", 0.5516, 0.1193, 0.5], ["Si", "1e", "2/3", "1/3", 0], ["Si", "3j", 0.0712, 0.6218, 0], ["Si", "3k", 0.2614, 0.0409, 0.5]], "relaxed_in": "r²SCAN", "starting_structure": "a calculated one from the Alexandria database"}, "ground_state": {"method": "r²SCAN", "program": "dft", "energy_above_hull_meV_per_atom": 9, "magnetic_order": "antiferromagnetic", "kind_of_order_is_decided_in_this_method": false}, "notes_on_the_results": {"notes": ["With 2% less and more volume (steps of 0.02 in ln V), and the shape and atoms relaxed, in the same magnetic order, the pressure changes by +4.29 and −3.90 GPa, which is a bulk modulus of 205 GPa. Each 1% of volume changes a by 0.32% and c by 0.36%.", "The integral of the spin density's size, which is 0.47 μB per atom, changes by −5.30% when squeezed and by +5.53% when stretched, so d ln m/d ln V is 2.71.", "The remaining notes are on the crystal's structure and ground state.", "The magnetic order is undecided, since the lowest states are too close to rank with confidence."]}, "run_times": {"this_property": ["r²SCAN relaxation in a fixed cell, 7 runs (42 atoms, 168 k-points, spin-polarised): from 4.5 min (2 steps) to 10 min (4 steps) on 16 vCPUs (Intel Xeon), summing to 52 min."]}}